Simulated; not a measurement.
{"formula": "CmFe2AsN", "space_group": "Cmcm", "property": "orbital make-up of the electronic states", "method": {"name": "r²SCAN, with Löwdin's projections of the states", "program": "our DFT code", "known_error": "In our tests on 61 crystals, our DFT code and VASP agreed within 0.05 eV on a centre and 1 point on a share nine times in ten, but another choice of orbitals often changes a share by 10 to 60% of itself, and typically moves a centre by 0.1 eV, or by 0.3 for an early metal's d and 0.7 for a metal's p."}, "notes": ["Our DFT code projects the states on free atoms' orbitals, made orthogonal by Löwdin's method, and our own script averages over energy, so counts and shares are approximate.", "A shell's centre is the mean energy of the middle 80% of its filled states, over all its element's atoms, and its marks are the means around their 10% and 90% points. Its count includes its share of the bonds, so a formally empty shell has one too.", "What a shell has below the lowest energy that is counted, as in the 2s bands of N, O and F, is left out, so its count can be short.", "Energies are from the Fermi level, and states are counted down to −12 eV, or −17 for As 4s. A shell may have gaps between its marks, so its centre is a mean and needn't be a level. Weight in a distant band can pull a mark far out, and the centre too.", "In reality the 5f states of Cm are much changed by spin–orbit coupling and by correlation, which are left out, so their figures are only a rough guide.", "Densities of states are of both spins, and are converged to about 5%, except beside narrow peaks and in dips. Those at the Fermi level are averaged over about 0.1 eV, so beside a steep edge they take in its tail.", "The rest of the states lies in shells that aren't named, such as most elements' outer s, or in no orbital, as between the atoms. Most metals' empty p shells aren't projected on, so their neighbours' counts and shares take in part of that weight.", "The d shell of Cm is wide enough to take in part of the neighbours' states, so its weight in the filled states and at the Fermi level can be too high.", "The remaining notes are on the crystal's structure and ground state.", "Nearly all the compounds of Cm from which the hull is built are copies of like elements' compounds, so a missing competing phase is likelier than usual.", "A non-collinear magnetic order, of which none was calculated, may be lower.", "r²SCAN can give a metal moments that are too large, or that the real one lacks, and can choose the wrong order."], "caution": "The crystal's structure or ground state is in some doubt; see the notes after the results.", "structure": {"cell": {"a": 3.561, "b": 11.207, "c": 7.261}, "sites": [["Cm", "4c", 0, 0.465, 0.25], ["Fe", "8f", 0, 0.1692, 0.0481], ["As", "4c", 0, 0.7354, 0.25], ["N", "4a", 0, 0, 0]], "relaxed_in": "r²SCAN", "starting_structure": "a calculated one, made by putting other elements into a structure from the Materials Project or the Crystallography Open Database, with its cell estimated from like compounds, by learned potentials and a fit to DFT's volumes"}, "values": {"filled_shells": {"Cm 6d": {"electrons_per_atom": 1.8, "centre_eV": -3.41, "lower_mark_eV": -6.1, "upper_mark_eV": -1.0}, "Cm 5f": {"electrons_per_atom": 7.2, "centre_eV": -3.29, "lower_mark_eV": -3.9, "upper_mark_eV": -2.7}, "Fe 3d": {"electrons_per_atom": 6.6, "centre_eV": -3.0, "lower_mark_eV": -5.4, "upper_mark_eV": -0.8}, "As 4s": {"electrons_per_atom": 1.5, "centre_eV": -12.6, "lower_mark_eV": -13.2, "upper_mark_eV": -9.1}, "As 4p": {"electrons_per_atom": 3.9, "centre_eV": -4.74, "lower_mark_eV": -6.7, "upper_mark_eV": -1.8}, "N 2p": {"electrons_per_atom": 4.2, "centre_eV": -4.23, "lower_mark_eV": -6.0, "upper_mark_eV": -1.5}}, "states_at_the_fermi_level_per_eV_per_atom": 0.39, "mean_states_per_eV_per_atom_in_ranges_from_the_fermi_level": {"−1.5 to 0 eV": 0.56, "−0.3 to 0 eV": 0.45, "0 to 0.3 eV": 0.37, "0 to 1.5 eV": 0.75}, "shares_at_the_fermi_level_percent": {"Fe 3d": 68, "Cm 6d": 10, "Cm 5f": 7, "As 4p": 5, "N 2p": 4, "the rest": 5}, "states_at_the_fermi_level_per_eV_per_atom_of_its_element": {"Cm 6d": 0.2, "Cm 5f": 0.14, "Fe 3d": 0.67, "As 4s": 0.01, "As 4p": 0.092, "N 2p": 0.083}}, "ground_state": {"method": "r²SCAN", "program": "our DFT code", "energy_above_hull_meV_per_atom": 0, "magnetic_order": "ferrimagnetic", "kind_of_order_is_decided_in_this_method": false}, "notes_on_the_results": {"notes": ["Within 1.5 eV of the Fermi level the density of states, per eV and atom and averaged over about 0.1 eV, is highest (1.17) at +1.40 eV. Within 1.5 eV of the Fermi level it is lowest (0.33) at +0.10 eV.", "The remaining notes are on the crystal's structure and ground state.", "The magnetic order is undecided, since the lowest states are too close to rank with confidence."]}, "run_times": {"this_property": ["Our DFT code, r²SCAN single point with density of states (10 atoms, 605 k-points, 3,249-point k-mesh for the density of states, spin-polarised): 5.5 min on 16 vCPUs (Intel Xeon)."]}}